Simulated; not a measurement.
{"formula": "PuF3", "space_group": "P6_3/mmc", "property": "magnetic ground state among collinear orders", "method": {"name": "r²SCAN+U (U = 1 eV on Pu)", "program": "dft", "known_error": "Our tests don't give its error for the magnetic order of a compound of Np or Pu, and it can choose the wrong order, or give one to a crystal that really has none."}, "notes": ["The moments are spins alone, and a site's is that within a sphere whose radius is about 0.4 of its atom's shortest bond.", "The values with spin–orbit coupling rest on a further run, with no atom moved and the spins started along c. All the others leave it out.", "A real form can lie above another if it is made at high pressure or temperature. DFT can also misrank two forms, as r²SCAN puts rutile above anatase, and hcp Co above bcc.", "The moments on plutonium are the spins alone, without the orbital moment, which opposes the spin and is usually as large or larger. The real moments on plutonium, and their order, may be quite different, or they may vanish. With five 5f electrons plutonium's real moment is about 1 μB at most, and with six it is zero, so a larger spin here doesn't mean a larger real moment.", "With spin–orbit coupling a gap in r²SCAN+U is usually too narrow, so it needn't be nearer the real one than the gap without."], "caution": "Some of these results are doubtful; see the notes after them.", "structure": {"cell": {"a": 4.107, "c": 7.179}, "sites": [["Pu", "2c", "1/3", "2/3", 0.25], ["F", "2b", 0, 0, 0.25], ["F", "4f", "1/3", "2/3", 0.5792]], "relaxed_in": "r²SCAN+U (U = 1 eV on Pu)", "starting_structure": "a calculated one from the Materials Project"}, "values": {"magnetic_order": "ferromagnetic", "kind_of_order_is_decided_in_this_method": false, "net_moment_μB_per_formula_unit": 5.0, "magnetisation_T": 1.11, "site_moments_μB": {"Pu": 4.48}, "with_spin_orbit": {"sizes_of_spin_moments_μB": {"Pu": 4.32}, "net_spin_moment_μB_per_formula_unit": 4.85}, "without_it_on_the_same_k_points": {"sizes_of_spin_moments_μB": {"Pu": 4.48}, "net_spin_moment_μB_per_formula_unit": 5.0}, "list_of_orders": [{"order": "parallel spins", "energy_meV_per_magnetic_atom": 0}, {"order": "spins opposed in none of the Pu–Pu pairs at 4.11 Å, half at 4.30 Å and half at 5.95 Å", "energy_meV_per_magnetic_atom": 0.3}, {"order": "spins opposed in none of the Pu–Pu pairs at 4.11 Å, all at 4.30 Å and all at 5.95 Å", "energy_meV_per_magnetic_atom": 0.8}, {"order": "spins opposed in 2/3 of the Pu–Pu pairs at 4.11 Å, half at 4.30 Å and half at 5.95 Å", "energy_meV_per_magnetic_atom": 2.4}]}, "ground_state": {"method": "r²SCAN+U", "program": "dft", "energy_above_hull_meV_per_atom": 15}, "notes_on_the_results": {"notes": ["By their coarse meshes of k-points, the list's energies can be several meV off.", "The crystal lies 15 meV per atom above another structure of this formula, one built by analogy with a form of NdF₃, in space group P-3c1.", "The magnetic order is undecided, since the lowest states are too close to rank with confidence. One of them has opposed spins and no net moment, and the values are for another.", "This is the lowest state found from seven collinear starts. The list's distances and energies, per Pu, are from rougher runs with fewer k-points, on the structure relaxed from parallel spins. With the full k-points, and relaxed only where that promised a gain, the best other state lies 0.3 meV per Pu higher. In the rougher runs, an opposed order at +2.9 meV per Pu has a gap in r²SCAN+U that is 0.10 eV wider than parallel spins'. The list leaves out further states, from +2.7 up.", "The electrons with a U may settle in several states, and this is the lowest that a search found in this cell."]}}